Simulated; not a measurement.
{"formula": "RbCoZrS3", "space_group": "P2_1/m", "property": "magnetic ground state among collinear orders", "method": {"name": "r²SCAN", "program": "dft", "known_error": "On insulators without a U in our tests, it told rightly whether a magnet has a net moment or is an antiferromagnet in 124 of 135, missed measured ordered moments by 0.4 μB on average, and gave an order to 9 of 22 that really have none. Its competing phases and elements may have used any of our builds. Put on one zero, their energies agreed within 0.13 meV per atom in nine of ten, but about one magnetic run in fifty ended in another state."}, "notes": ["The moments are spins alone, and a site's is that within a sphere whose radius is about 0.4 of its atom's shortest bond.", "r²SCAN's large moments can open a gap in a chalcogenide or pnictide of Fe, Co or Ni that is really a metal, as FeSe is, though a real gap may also be over twice as wide."], "caution": "Some of these results are doubtful; see the notes after them.", "values": {"magnetic_order": "antiferromagnetic", "kind_of_order_is_decided_in_this_method": true, "net_moment_μB_per_formula_unit": 0.0, "site_moments_μB": {"Co": [1.75, -1.75], "Zr": [0.05, -0.05]}, "list_of_orders": [{"order": "the ground state's order (spins opposed in all of the Co–Co pairs at 2.57 Å, all at 8.36 Å and all at 8.45 Å)", "energy_meV_per_magnetic_atom": -12.0}, {"order": "spins opposed in all of the Co–Co pairs at 2.57 Å, all at 8.36 Å and none at 8.45 Å", "energy_meV_per_magnetic_atom": -12.0}, {"order": "spins opposed in all of the Co–Co pairs at 2.57 Å, none at 8.36 Å and none at 8.45 Å", "energy_meV_per_magnetic_atom": -12.0}, {"order": "spins opposed in all of the Co–Co pairs at 2.57 Å, none at 8.36 Å and all at 8.45 Å", "energy_meV_per_magnetic_atom": -11.9}, {"order": "parallel spins", "energy_meV_per_magnetic_atom": 0}]}, "structure": {"cell": {"a": 8.825, "b": 3.722, "c": 9.377, "beta": 113.52}, "sites": [["Rb", "2e", 0.2262, 0.25, 0.2491], ["Co", "2e", 0.0806, 0.25, 0.6063], ["Zr", "2e", 0.6871, 0.25, 0.1627], ["S", "2e", 0.1231, 0.25, 0.8623], ["S", "2e", 0.5268, 0.25, 0.8542], ["S", "2e", 0.7954, 0.25, 0.4562]], "relaxed_in": "r²SCAN", "starting_structure": "a calculated one from the Alexandria database"}, "ground_state": {"method": "r²SCAN", "program": "dft", "energy_above_hull_meV_per_atom": 0}, "notes_on_the_results": {"notes": ["By their coarse meshes of k-points, the list's energies can be several meV off.", "Spins are opposed in all of the Co–Co pairs at 2.68 Å and in none at 3.72 Å. The spins form alternating (010) layers, 1.9 Å apart.", "This is the lowest state found from ten collinear starts. The list's distances and energies, per Co, are from rougher runs with fewer k-points, on the structure relaxed from parallel spins. With the two compared states relaxed and with the full k-points, this state lies 45 meV per Co below parallel spins. The list leaves out further states, from −1.8 up. In the list, the state at 0 is a metal.", "This order ends lower than in the list, after a relaxation that shifts atoms by up to 0.10 Å."]}}